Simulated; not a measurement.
{"formula": "TlBaTaS4", "space_group": "Pnma", "property": "relaxed structure and formation energy", "method": {"name": "r²SCAN+rVV10", "program": "our DFT code"}, "notes": ["A learned potential took the relaxation's first steps, and DFT finished it. No distortion of lower symmetry was looked for, except any that an order of spins or orbitals brings, so the crystal may be unstable against one.", "The values with spin–orbit coupling rest on a further run, with no atom moved. All the others leave it out. In our tests on six compounds, our DFT code and VASP differed by 0.01 eV per atom on average in the coupling's effect on the formation energy.", "The hull is built from a list of measured and predicted phases of these elements, in the same method. Most of those were relaxed by a learned potential and then loosely by DFT, which in a few left the potential's cell as it was.", "In our tests the cohesive energies of 22 transition metals missed by 0.4 eV per atom on average, and a compound carries its elements' errors in proportion.", "Without spin–orbit coupling, which lowers free atoms of Tl, Pb, Bi and Po, the cohesive energy is too high.", "A label such as S1 counts that element's sites, in the structure's order.", "The gap in r²SCAN+rVV10 is typically 20 to 30% too narrow, by our tests.", "With spin–orbit coupling a gap in r²SCAN+rVV10 is usually too narrow, so it needn't be nearer the real one than the gap without."], "values": {"formation_energy_eV_per_atom": -1.436, "energy_above_hull_meV_per_atom": 0, "cohesive_energy_eV_per_atom": 5.04, "band_gap_eV": 2.67, "gap_is_direct": false, "least_direct_gap_eV": 2.71, "density_g_per_cm3": 5.4, "volume_Å3_per_atom": 28.59, "magnetic_order": "none", "formation_energy_with_spin_orbit_eV_per_atom": -1.41, "band_gap_with_spin_orbit_eV": 2.55, "least_direct_gap_with_spin_orbit_eV": 2.6, "dimensions_of_bonding": 3, "is_polar": false, "nearest_neighbours_Å": {"Ta–S": 2.25, "Ba–S": 3.18, "Tl–S": 3.25}, "neighbours": {"Tl": "8 S at 3.25 to 3.71 Å and 1 Ta at 3.72 Å [2 more S at 4.27 Å]", "Ba": "9 S at 3.18 to 3.66 Å", "Ta": "4 S (2 at 2.25 and 2 at 2.27 Å) [TaS₄ tetrahedron]", "S1": "1 Ta at 2.27 Å, 2 Ba at 3.18 and 3.24 Å and 3 Tl (2 at 3.54 and 1 at 3.71 Å)", "S2": "1 Ta at 2.27 Å, 1 Tl at 3.25 Å and 3 Ba (1 at 3.29 and 2 at 3.66 Å)", "S3": "1 Ta at 2.25 Å, 2 Ba at 3.24 Å and 2 Tl at 3.27 and 3.56 Å"}, "shortest_distances_of_other_pairs_Å": {"Ba–Ta": 3.94}, "lowest_mixture_of_other_formulas": [{"formula": "Ba3Ta2S8", "space_group": "P2/m", "share_of_atoms": 0.619, "formation_energy_eV_per_atom": -1.834, "structure_is_from": "the Materials Project"}, {"formula": "Tl3TaS4", "space_group": "I-43m", "share_of_atoms": 0.381, "formation_energy_eV_per_atom": -0.79, "structure_is_from": "the Materials Project"}], "energy_above_that_mixture_meV_per_atom": 0}, "structure": {"cell": {"a": 9.235, "b": 6.956, "c": 12.46}, "sites": [["Tl", "4c", 0.1353, 0.25, 0.0691], ["Ba", "4c", 0.4749, 0.25, 0.824], ["Ta", "4c", 0.2323, 0.25, 0.4236], ["S", "4c", 0.3022, 0.25, 0.5979], ["S", "4c", 0.4866, 0.25, 0.0879], ["S", "8d", 0.1745, 0.0135, 0.8446]], "relaxed_in": "r²SCAN+rVV10", "before_relaxation": {"source": "a guess, made by putting other elements into another crystal's structure, and relaxing or resizing it with learned potentials", "space_group": "Pna2_1", "cell": {"a": 9.255, "b": 12.663, "c": 7.068}, "sites": [["Tl", "4a", 0.1265, 0.0528, 0], ["Ba", "4a", 0.0173, 0.322, 0.4875], ["Ta", "4a", 0.2301, 0.4211, 0.9893], ["S", "4a", 0.015, 0.5817, 0.4931], ["S", "4a", 0.1817, 0.8412, 0.7511], ["S", "4a", 0.1843, 0.8389, 0.2281], ["S", "4a", 0.1909, 0.0909, 0.4844]]}}, "notes_on_the_results": {"notes": ["The crystal's relaxation began in space group Pna2_1 with 28 atoms in the primitive cell, and ended within 0.03 Å of the higher symmetry of space group Pnma.", "Through its 8 S, Tl shares faces with 2 Tl, 2 Ba and 1 Ta, edges with 4 Ba and 2 Ta, and corners with 2 Tl, 3 Ba and 1 Ta. Through its 9 S, Ba shares faces with 2 Tl and 2 Ba, edges with 4 Tl, 2 Ba and 3 Ta, and corners with 3 Tl, 2 Ba and 3 Ta. Through its 4 S, Ta shares a face with 1 Tl, edges with 2 Tl and 3 Ba, and corners with 1 Tl and 3 Ba.", "The formation energy is relative to hcp Tl, bcc Ba, bcc Ta and orthorhombic S₈.", "No other structure of this formula was found to lie lower.", "No moments survive from a start with parallel spins.", "The band gap is indirect, from Γ to a point near k = (0.37, 0, 0). At their nearest, the two edges' k-points lie 0.25 Å⁻¹ apart. The least direct gap lies at a point near k = (0.25, 0, 0). Here k is in the reciprocal axes of the conventional cell."], "on_the_method": {"known_error": "On compounds with a large volume per atom in our tests, it missed measured formation enthalpies by 0.06 eV per atom and volumes by 1.7% on average. Its competing phases and elements may have used any of our builds. Put on one zero, their energies agreed within 0.13 meV per atom in nine of ten, but about one magnetic run in fifty ended in another state."}}, "run_times": {"relaxation_and_ground_state": ["The learned potential PET-MAD, first guess at the structure, which DFT may not use (28 atoms): 20 s on 4 vCPUs (AMD EPYC).", "Our DFT code, r²SCAN+rVV10 single point (28 atoms, 12 k-points, spin-polarised): 18 s on 16 vCPUs (Intel Xeon).", "Our DFT code, r²SCAN+rVV10 single point (28 atoms, 12 k-points): 23 s on 4 vCPUs (Intel Xeon).", "Our DFT code, r²SCAN+rVV10 relaxation, 2 runs (28 atoms): 18 s (12 k-points, 12 steps) and 18 s (48 k-points, 2 steps) on 16 vCPUs.", "Our DFT code, r²SCAN+rVV10 single point with band energies, 3 runs (28 atoms, 12 k-points): from 17 s (bands at 8 k-points) to 46 s (bands at 25 k-points) on 16 vCPUs (Intel Xeon), summing to 1.8 min.", "Our DFT code, r²SCAN+rVV10+SOC single point with band energies, 2 runs (28 atoms, 12 k-points): 64 s (with a search for the band edges over many further k-points) and 1.8 min (bands at 15 k-points) on 16 vCPUs (Intel Xeon).", "Together these used 92 vCPU-minutes."]}}